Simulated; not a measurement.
{"material": "amorphous Sb₂₉Ge₂₆Te₂₄Se₂₁", "family": "infrared chalcogenide glasses", "design": {"base": "Se", "second": "Sb", "second_percent": 29, "third": "Te", "third_percent": 24, "fourth": "Ge", "fourth_percent": 26}, "nominal_atomic_percent": {"Ge": 26.0, "Sb": 29.0, "Se": 21.0, "Te": 24.0}, "method": "One cell of this glass, which learned potentials quenched from the melt and DFT then relaxed. One cell's values scatter about the glass's. The melts were cooled under a load, which was chosen to bring six trial glasses near their measured densities. So fast a quench leaves more disorder than a real glass has, and the composition may really crystallise or unmix. VASP then calculated the cells in r²SCAN+rVV10 at one k-point, without spin. A cell counts as relaxed if no force is over 0.15 eV/Å. A learned potential proposes how the ions follow a strain or a field, and directions in which it slides are pinned. That can leave one cell's modulus a fifth too high. The moduli are Voigt's averages, an upper bound. Neighbours are counted within 0.4 Å of the sum of their covalent radii but not across four-membered rings, and their means are over the atoms. The mean bond length averages each kind of bond's median. The formation energy is from the elements' crystals and molecules, whose runs had their own cutoff and k-meshes, with no correction. The electrons' responses are plain r²SCAN's. The spectrum is of independent electrons on a finer mesh, with the empty bands raised by HSE06's shift. Tauc's line is fitted where α is 100,000 to 400,000 per cm. The index is at 1550 nm, from that spectrum alone. The index leaves out the defects' absorption, below the Tauc gap or under 0.25 eV in r²SCAN. A nearly gapless cell's index can be a fifth from the others'.", "check_against_measurements": {"summary": "Against measurements on chalcogenide films and glasses, this method's mean error, and its root-mean-square error in a change, were: density 3% low and 4% (32 cases, and 1 with no value); Young's modulus 14% low and 20% (32 cases); index 7% high and 11% (18 cases); dielectric constant κ 4% high and 24% (8 cases, and 2 with no value); Tauc gap 22% low and 29% (27 cases). Over amorphous materials of all sorts, they were 1% high and 2% for 50 bond lengths, and 1% high and 13% for 53 coordination numbers. Between like materials the Tauc gap did no better than predicting no change. There were too few cases to judge dielectric constant κ. No formation energy or thermal conductivity was compared.", "properties": {"density": {"bar": "met", "least_change_taken_as_resolved": "10%"}, "Young's modulus": {"bar": "missed, with an error in a change of 20%, against a bar of 13% and 44% for predicting no change", "least_change_taken_as_resolved": "22%"}, "refractive index": {"bar": "missed, with an error in a change of 11%, against a bar of 3.5% and 22% for predicting no change", "least_change_taken_as_resolved": "13%"}, "mean bond length": {"bar": "missed, with an error in a change of 2.7% among films, against a bar of 2% and 22% for predicting no change", "least_change_taken_as_resolved": "4%"}, "mean coordination number": {"bar": "missed, with an error in a change of 13% (15% among films), against a bar of 10% and 69% for predicting no change", "least_change_taken_as_resolved": "17%"}}, "failed": {"Tauc gap, between like materials": "an error in a change of 29%, against a bar of 9% and 24% for predicting no change"}}, "atoms_in_the_cell": {"Ge": 27, "Sb": 30, "Se": 22, "Te": 25}, "density_g_per_cm3": 5.55, "youngs_modulus_gpa": 28.507, "mean_coordination": 2.865, "mean_bond_length_angstrom": 2.702, "formation_energy_ev_per_atom": -0.02, "static_dielectric_constant": 36.308, "refractive_index": 4.774, "tauc_gap_ev": 0.558, "bulk_modulus_gpa": 22.339, "shear_modulus_gpa": 11.073, "electronic_dielectric_constant": 17.673, "hse06_gap_between_levels_at_gamma_ev": 0.784, "failures": [], "structure_from_the_learned_potential": {"cubic_cell_side_angstrom": 14.599, "positions_angstrom": {"Ge": [[12.58, 13.172, 11.662], [4.164, 3.31, 5.015], [14.357, 12.395, 8.276], [7.677, 10.183, 3.796], [1.336, 13.455, 1.951], [9.934, 10.946, 12.312], [1.685, 6.294, 2.949], [4.908, 4.525, 1.511], [12.187, 6.537, 6.102], [9.4, 11.881, 3.206], [2.32, 7.58, 10.432], [0.559, 9.639, 10.859], [5.084, 11.527, 8.865], [10.575, 7.669, 2.768], [9.196, 2.564, 14.047], [4.715, 5.248, 9.417], [8.674, 4.843, 0.515], [8.414, 12.282, 6.515], [7.152, 4.729, 2.539], [9.492, 1.044, 3.428], [0.689, 13.686, 5.449], [4.793, 7.962, 3.304], [7.142, 12.42, 9.812], [6.166, 8.757, 11.474], [7.569, 2.643, 3.775], [11.839, 7.78, 12.814], [2.942, 4.124, 3.037]], "Sb": [[6.209, 0.953, 7.349], [5.405, 3.051, 13.9], [12.31, 4.484, 2.76], [11.784, 9.477, 8.691], [5.188, 10.584, 2.976], [2.755, 2.25, 7.002], [2.336, 4.612, 13.83], [7.927, 12.154, 13.768], [13.894, 3.755, 8.647], [13.259, 11.002, 3.835], [10.566, 2.024, 10.26], [1.208, 2.148, 2.409], [8.624, 5.559, 11.161], [1.058, 4.59, 6.53], [13.851, 2.143, 12.483], [1.929, 7.259, 0.416], [8.089, 9.538, 6.427], [12.91, 6.271, 9.593], [11.497, 13.955, 0.731], [14.066, 10.506, 14.288], [7.954, 3.121, 6.385], [3.919, 12.162, 12.762], [3.147, 1.355, 14.496], [1.37, 3.669, 11.19], [8.562, 14.182, 8.453], [11.03, 3.702, 7.904], [4.533, 2.532, 9.319], [4.221, 11.86, 5.459], [4.778, 7.092, 0.802], [6.925, 6.681, 4.386]], "Se": [[2.886, 6.377, 8.297], [2.63, 14.121, 4.163], [13.33, 8.043, 0.212], [4.207, 10.043, 10.506], [10.79, 2.089, 1.58], [5.607, 4.878, 6.087], [1.777, 10.083, 13.13], [7.18, 1.505, 0.378], [13.205, 0.659, 10.338], [2.768, 7.709, 4.538], [12.002, 12.04, 8.43], [8.624, 13.764, 1.96], [10.792, 6.03, 0.806], [10.389, 12.687, 5.217], [0.872, 12.034, 10.311], [9.734, 8.915, 13.563], [0.736, 11.39, 6.292], [5.347, 1.697, 3.665], [7.423, 6.117, 13.465], [5.332, 9.978, 7.017], [8.177, 8.321, 2.339], [12.75, 9.879, 11.607]], "Te": [[4.26, 6.213, 11.913], [11.295, 10.775, 1.698], [6.948, 6.614, 9.064], [14.103, 2.801, 4.729], [5.773, 10.22, 13.901], [0.186, 6.28, 11.696], [13.746, 6.893, 3.713], [14.441, 3.799, 0.535], [13.372, 13.847, 3.634], [14.313, 8.385, 8.011], [6.573, 13.381, 4.956], [14.49, 0.302, 7.619], [6.404, 13.744, 11.961], [3.679, 13.554, 8.298], [2.432, 0.628, 11.931], [10.576, 1.54, 6.147], [14.087, 13.805, 14.0], [7.8, 2.906, 11.046], [4.133, 13.443, 0.804], [11.088, 9.034, 5.827], [10.206, 5.425, 4.514], [10.268, 14.455, 12.846], [11.701, 4.046, 11.922], [1.036, 10.656, 2.226], [8.371, 10.177, 10.222]]}}, "structure_relaxed_by_dft": {"cubic_cell_side_angstrom": 14.665, "positions_angstrom": {"Ge": [[12.912, 13.301, 11.81], [4.134, 3.362, 4.995], [14.398, 12.33, 8.233], [7.658, 10.22, 3.75], [1.404, 13.467, 1.986], [9.794, 10.597, 12.287], [1.682, 6.33, 2.974], [4.904, 4.563, 1.496], [12.183, 6.375, 6.101], [9.375, 11.894, 3.128], [2.246, 7.788, 10.49], [0.423, 9.648, 11.05], [5.163, 11.565, 8.895], [10.489, 7.708, 2.802], [9.297, 2.578, 14.111], [4.774, 5.457, 9.565], [8.685, 4.773, 0.624], [8.409, 12.358, 6.471], [7.12, 4.763, 2.612], [9.444, 0.912, 3.511], [0.7, 13.655, 5.437], [4.77, 7.981, 3.459], [7.295, 12.461, 9.689], [6.307, 8.758, 11.492], [7.591, 2.641, 3.77], [11.812, 7.967, 12.79], [2.923, 4.146, 3.0]], "Sb": [[6.317, 1.076, 7.375], [5.391, 3.062, 13.945], [12.38, 4.565, 2.724], [11.775, 9.455, 8.655], [5.129, 10.607, 3.031], [2.739, 2.39, 7.061], [2.402, 4.625, 13.982], [8.259, 12.325, 13.7], [13.992, 3.782, 8.745], [13.199, 11.007, 3.798], [10.676, 2.14, 10.27], [1.153, 2.186, 2.417], [8.711, 5.566, 11.395], [0.96, 4.655, 6.52], [14.313, 2.082, 12.429], [1.971, 7.313, 0.474], [8.002, 9.594, 6.396], [12.982, 6.26, 9.74], [11.495, 14.085, 0.825], [14.177, 10.601, 14.422], [8.035, 3.224, 6.382], [4.096, 12.13, 12.841], [3.206, 1.296, 14.662], [1.583, 3.911, 11.221], [8.694, 14.314, 8.39], [11.128, 3.897, 7.978], [4.573, 2.745, 9.315], [4.208, 11.934, 5.479], [4.783, 7.182, 0.907], [6.899, 6.675, 4.513]], "Se": [[2.971, 6.649, 8.436], [2.651, 14.191, 4.189], [13.333, 8.157, 0.117], [4.324, 10.069, 10.561], [10.749, 2.028, 1.626], [5.509, 4.951, 6.124], [1.826, 10.211, 13.13], [7.208, 1.501, 0.262], [13.377, 0.666, 10.373], [2.679, 7.781, 4.603], [12.037, 12.03, 8.376], [8.537, 13.772, 1.917], [10.759, 6.101, 0.825], [10.427, 12.626, 5.128], [0.918, 11.906, 10.237], [9.509, 8.659, 13.567], [0.714, 11.346, 6.233], [5.354, 1.722, 3.694], [7.296, 5.944, 13.612], [5.326, 10.002, 7.017], [8.103, 8.311, 2.335], [12.185, 10.336, 11.858]], "Te": [[4.244, 6.631, 11.979], [11.237, 10.71, 1.657], [7.146, 6.572, 9.152], [14.106, 2.874, 4.754], [6.044, 10.258, 13.936], [0.202, 6.34, 11.838], [13.82, 6.915, 3.692], [14.504, 3.863, 0.495], [13.436, 13.869, 3.629], [14.351, 8.324, 8.096], [6.541, 13.498, 4.962], [14.637, 0.199, 7.634], [6.597, 13.76, 11.902], [3.772, 13.6, 8.391], [2.443, 0.548, 12.106], [10.641, 1.739, 6.209], [14.084, 13.993, 14.258], [7.975, 2.9, 11.1], [4.211, 13.405, 0.845], [11.061, 8.896, 5.925], [10.233, 5.334, 4.476], [10.446, 14.388, 12.886], [11.92, 3.974, 12.049], [1.012, 10.634, 2.27], [8.616, 10.215, 9.942]]}}, "run_times": ["melt and quench on a learned NEP in LAMMPS, and an anneal on PET-MAD-S 1.6, 6 runs (96 to 104 atoms): 1,191 to 1,298 s each on 4 vCPUs (AMD EPYC).", "r²SCAN+rVV10 relaxation in VASP, 6 runs (96 to 104 atoms): 728 to 2,302 s each on 16 vCPUs (AMD EPYC, Intel Xeon).", "r²SCAN response to a field in VASP, 3 runs (96 to 104 atoms): 2,495 to 3,236 s each on 16 vCPUs (AMD EPYC).", "r²SCAN+rVV10 force constants in VASP, 3 runs (96 to 104 atoms): 462 to 716 s each on 16 vCPUs (AMD EPYC, Intel Xeon).", "r²SCAN+rVV10 elastic constants in VASP, 6 runs (96 to 104 atoms): 684 to 1,491 s each on 16 vCPUs (AMD EPYC, Intel Xeon).", "HSE06 levels in VASP, 4 runs (96 to 104 atoms): 179 to 199 s each on 16 vCPUs (AMD EPYC).", "r²SCAN optical spectrum in VASP, 4 runs (96 to 104 atoms): 430 to 673 s each on 16 vCPUs (AMD EPYC, Intel Xeon).", "r²SCAN response to a field in VASP, with no result: 79 s on 16 vCPUs (AMD EPYC)."]}